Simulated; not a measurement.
{"formula": "SrGa2Si2O8", "space_group": "C2/c", "property": "band gap", "method": {"name": "HSE06, without phonons or spin–orbit coupling, but for the values that name the coupling", "program": "dft"}, "notes": ["Coordinates of k are in the reciprocal axes of the conventional cell.", "The remaining notes are on the crystal's structure and ground state.", "A real form can lie above another if it is made at high pressure or temperature. DFT can also misrank two forms, as r²SCAN puts rutile above anatase, and hcp Co above bcc."], "caution": "The crystal's structure or ground state is in some doubt; see the notes after the results.", "structure": {"cell": {"a": 13.253, "b": 13.169, "c": 8.504, "beta": 99.93}, "sites": [["Sr", "8f", 0.1842, 0.2463, 0.1993], ["Ga", "8f", 0.0799, 0.3735, 0.5242], ["Ga", "8f", 0.1301, 0.0713, 0.8804], ["Si", "8f", 0.0792, 0.1396, 0.508], ["Si", "8f", 0.1444, 0.4215, 0.9021], ["O", "8f", 0.0439, 0.1339, 0.9973], ["O", "8f", 0.059, 0.3743, 0.9977], ["O", "8f", 0.1076, 0.2503, 0.4405], ["O", "8f", 0.1189, 0.0647, 0.3795], ["O", "8f", 0.1356, 0.4568, 0.392], ["O", "8f", 0.1414, 0.1267, 0.6884], ["O", "8f", 0.1474, 0.3712, 0.729], ["O", "8f", 0.2503, 0.3751, 0.0061]], "relaxed_in": "r²SCAN", "starting_structure": "a measured one from the Crystallography Open Database"}, "values": {"band_gap_eV": 5.86, "gap_type": "indirect", "valence_top_at": "zone-boundary point k = (0, 1, 0)", "conduction_bottom_at": "Γ", "least_direct_gap_eV": 5.9, "least_direct_gap_at": "Γ", "band_gap_with_spin_orbit_eV": 5.86}, "ground_state": {"method": "r²SCAN", "program": "dft", "energy_above_hull_meV_per_atom": 19, "band_gap_eV": 4.67, "magnetic_order": "none"}, "notes_on_the_results": {"notes": ["Spin–orbit coupling doesn't change the gap in r²SCAN on this structure, and so is taken not to change HSE06's.", "The remaining notes are on the crystal's structure and ground state.", "The crystal lies 19 meV per atom above another structure of this formula, one from the Materials Project in space group P2_1/c."], "on_the_method": {"known_error": "In our tests on crystals other than halides to which it gave 4 to 6 eV, HSE06 missed 14 measured band gaps by 0.4 eV on average, nearly always too narrow, and 28 edges of absorption by as much, either way."}}, "run_times": {"this_property": ["HSE06 single point with band energies (52 atoms, 8 k-points, bands at 2 k-points): 39 s on 32 vCPUs (AMD EPYC).", "r²SCAN+SOC single point with band energies (52 atoms, 18 k-points, with a search for the band edges over many further k-points): 72 s on 16 vCPUs (AMD EPYC).", "Together these used 40 vCPU-minutes.", "Of these, the runs added for a study of the band edges with spin–orbit coupling (methods run: r²SCAN+SOC) used 19 vCPU-minutes.", "A calculation may also rest on runs that weren't added for it."]}}